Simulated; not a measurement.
{"property": "energy of a planar fault", "host": "Zr", "host_structure": "hcp", "fault": "I2 stacking fault on (0 0 0 1)", "condition": "−3% of normal strain", "series": ["The I2 stacking fault on (0 0 0 1) in hcp Zr, by normal strain"], "definition": "The energy is the excess over the perfect crystal, for each unit of the fault's area. The strain lies along the normal, with the plane's lattice held. Every functional's energy is at r²SCAN's constant normal stress, and counts the work done against that, which is most of the strain's effect, so their agreement on it says little.", "method": "r²SCAN in our DFT code, with plane waves and PAW, in a periodic cell of 10 atoms with no vacuum, and one fault in its 25 Å. The stacking defines the structure, so none was searched for. The atoms and the cell relaxed along the normal, keeping the threefold symmetry. The plane waves faded out smoothly about a cutoff of 300 eV, with Gaussian smearing of 0.2 eV, and energies are taken to zero width. It was relaxed on 19×19×3 (generalised) k-points, and its energy is on 34×34×5 (generalised). Our DFT code's search for lower electronic states ran on each final structure, and included magnetic ones. PBEsol, RPBE and LDA repeated it as single points on r²SCAN's structures, at 300, 300 and 300 eV. The structures were scaled by 0.986 for PBEsol, 1.007 for RPBE and 0.976 for LDA, which brings the pure host to that functional's own volume. As one of a random few per cent, r²SCAN's single points were repeated in VASP 6.6.1, at 520 eV and from our DFT code's moments, on the coarser mesh and with our DFT code's change to the finer one added. There is no spin–orbit coupling, and no vibration or temperature. Neighbours are listed out to 3.89 Å, or to 1.22 times the nearest one's distance if that is more.", "known_errors": "Against measured intrinsic faults in eight fcc metals, three of them from compilations, the median error was 7% (11 mJ/m²) in r²SCAN, 9% in PBEsol and 21% in RPBE. Other stackings weren't checked, nor any hcp metal but Co. Cells half as long again moved 14 faults' energies by 1.2 mJ/m² (0.5%) on average, and at most by 9 (2.5%). A metal's expansion is an estimate, corrected by the finer mesh's stress and a guessed stiffness, and can differ by 0.05 Å from its relaxed structure's. The effect of strain or of carriers hasn't been checked against measurements.", "fault_energy_mJ_per_m2": {"r2SCAN": 303, "PBEsol": 198, "RPBE": 240, "LDA": 160, "r2SCAN in VASP": 305}, "agreement": "The methods agree on the sign. They span 145, or 60% of their mean size.", "at_the_fault_r2SCAN": {"energy_for_each_cell_of_the_plane_meV": 172.2, "area_of_that_cell_ang2": 9.12, "on_the_coarser_mesh_mJ_per_m2": 302, "expansion_along_the_normal_ang": 0.03, "layers_by_cubic_or_hexagonal_stacking": "hhhhcchhhh", "nearest_inequivalent_atoms": [{"element": "Zr", "height_ang": -3.76, "stacking": "hexagonal", "neighbours_ang": "6 Zr at 3.129, 6 Zr at 3.245"}, {"element": "Zr", "height_ang": -1.25, "stacking": "cubic", "neighbours_ang": "6 Zr at 3.131, 6 Zr at 3.245"}]}, "perfect_crystal_r2SCAN": {"space_group": "P6_3/mmc (194)", "unstrained_cell_to_which_the_indices_refer": {"a_ang": 3.245, "b_ang": 3.245, "c_ang": 5.155, "alpha": 90.0, "beta": 90.0, "gamma": 120.0}, "bulk_modulus_at_fixed_shape_and_sites_GPa": 95, "stress_xx_yy_zz_GPa_tension_positive": [-2.0, -2.0, -5.5], "atoms": [{"element": "Zr", "neighbours_ang": "6 Zr at 3.124, 6 Zr at 3.245"}]}, "structure_r2SCAN": {"space_group": "R-3m (166)", "cell_ang": [[3.245, 0.0, 0.0], [1.622, 2.81, 0.0], [-1.622, -0.937, 25.032]], "atoms_ang": ["Zr 0.000 0.000 -0.015", "Zr 3.245 1.873 2.486", "Zr 0.000 0.000 4.983", "Zr 3.245 1.873 7.489", "Zr 0.000 0.000 9.997", "Zr 1.622 0.937 12.506", "Zr 3.245 1.873 15.013", "Zr 1.622 0.937 17.520", "Zr 3.245 1.873 20.016", "Zr 1.622 0.937 22.517"]}, "run_times": ["r²SCAN relaxation of the perfect crystal, in our DFT code (2 atoms): 15 s on 8 vCPUs (AMD EPYC).", "r²SCAN relaxation of a fault, with single points of it and of the perfect crystal, in our DFT code (10 atoms): 223 s on 16 vCPUs (AMD EPYC 9755).", "PBEsol search for the perfect crystal's volume, in our DFT code (2 atoms): 27 s on 8 vCPUs (Intel Xeon).", "PBEsol single points on r²SCAN's structures, in our DFT code (10 atoms): 112 s on 16 vCPUs (AMD EPYC 9755).", "RPBE search for the perfect crystal's volume, in our DFT code (2 atoms): 25 s on 8 vCPUs (Intel Xeon).", "RPBE single points on r²SCAN's structures, in our DFT code (10 atoms): 114 s on 16 vCPUs (AMD EPYC 9755).", "LDA search for the perfect crystal's volume, in our DFT code (2 atoms): 25 s on 8 vCPUs (Intel Xeon).", "LDA single points on r²SCAN's structures, in our DFT code (10 atoms): 95 s on 16 vCPUs (Intel Xeon 6975P-C)."]}